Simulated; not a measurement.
{"formula": "LaZn3Ge", "space_group": "Cmcm", "property": "plasma frequency and Fermi velocity", "method": {"name": "r²SCAN", "program": "The DFT code and BoltzTraP2 26.3.1", "known_error": "In our tests on 28 metals, its plasma frequencies missed the measured ones by 13% in the median and were mostly too high, most of all in the magnets Fe and FeSn, at 1.7 and 2.6 times the measured."}, "notes": ["BoltzTraP2 interpolated the bands from 480 irreducible k-points. The sums over the Fermi surface are at 300 K, without spin–orbit coupling. The plasma frequency is Drude's, unscreened. All electrons are taken to have one mean free path λ, which isn't calculated. Correlations that make electrons heavier are left out."], "values": {"plasma_frequency_eV": 4.55, "rms_fermi_velocity_1e5_m_per_s": 7.23, "resistivity_times_mean_free_path_1e-16_ohm_m2": 17.7, "lowest_plasma_frequency_eV": 4.21, "highest_plasma_frequency_eV": 4.73, "resistivity_times_mean_free_path_along_best_axis_1e-16_ohm_m2": 15.6, "resistivity_times_mean_free_path_along_worst_axis_1e-16_ohm_m2": 20.2}, "structure": {"cell": {"a": 6.079, "b": 10.53, "c": 6.001}, "sites": [["La", "4c", 0, 0.2486, 0.25], ["Zn", "4c", 0, 0.8736, 0.25], ["Zn", "8e", 0.2497, 0, 0], ["Ge", "4c", 0, 0.6373, 0.25]], "relaxed_in": "r²SCAN", "starting_structure": "a calculated one from the Alexandria database"}, "ground_state": {"method": "r²SCAN", "program": "dft", "energy_above_hull_meV_per_atom": 0, "magnetic_order": "none"}, "notes_on_the_results": {"notes": ["The plasma frequency is 4.73 eV along a, 4.71 along b and 4.21 along c, with a root mean square of 4.55. On their own k-mesh, these sums have 0.29 states per eV and atom at the Fermi level.", "The resistivity times λ is 15.6 × 10⁻¹⁶ Ω m² along b, 17.9 along a and 20.2 along c, with a harmonic mean of 17.7."]}, "run_times": {"this_property": ["r²SCAN single point with band energies, 5 runs (10 atoms, 240 k-points): from 9 s (bands at 84 k-points) to 18 s (bands at 480 k-points) on 16 vCPUs (AMD EPYC), summing to 74 s.", "BoltzTraP2, band interpolation and Boltzmann transport, 3 runs (10 atoms, 4 bands): from 5 s (84 irreducible k-points) to 6 s (480 irreducible k-points) on 4 vCPUs (AMD EPYC), summing to 17 s.", "Together these used 21 vCPU-minutes."]}}